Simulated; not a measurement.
{"formula": "AlSiO3", "space_group": "P-31m", "property": "effective masses", "method": {"name": "r²SCAN without spin–orbit coupling or phonons, as the bare bands' conductivity masses, averaged over each edge's carriers at 300 K", "program": "The DFT code and BoltzTraP2 26.3.1"}, "notes": ["A carrier's mass is the harmonic mean over directions.", "The distance to the next band is the least at one k-point, among the states within 0.1 eV of the edge.", "The remaining notes are on the crystal's structure and ground state.", "The gap in r²SCAN is typically 20 to 30% too narrow, by our tests."], "caution": "Some of these results are doubtful; see the notes after them.", "values": {"electron_mass_mₑ": 3.1, "electron_masses_by_direction_mₑ": {"in the ab plane": 3.3, "along c": 2.7}, "electron_density_of_states_mass_mₑ": 8.2, "effective_density_of_conduction_states_at_300_K_per_cm3": 5.9e+20, "conduction_bottom_at": "M", "distance_to_the_next_conduction_band_eV": 0.0, "hole_mass_mₑ": 0.94, "hole_masses_by_direction_mₑ": {"in the ab plane": 2.4, "along c": 0.43}, "hole_density_of_states_mass_mₑ": 1.3, "effective_density_of_valence_states_at_300_K_per_cm3": 3.6e+19, "valence_top_at": "A", "distance_to_the_next_valence_band_eV": 1.26}, "structure": {"cell": {"a": 4.712, "c": 5.587}, "sites": [["Al", "2c", "1/3", "2/3", 0], ["Si", "2e", 0, 0, 0.292], ["O", "6k", 0.33, 0, 0.1871]], "relaxed_in": "r²SCAN", "starting_structure": "a calculated one from the Alexandria database"}, "ground_state": {"method": "r²SCAN", "program": "dft", "energy_above_hull_meV_per_atom": 82, "magnetic_order": "none"}, "notes_on_the_results": {"notes": ["HSE06 puts the conduction bottom at L, so the electrons' masses may differ from these."], "on_the_method": {"known_error": "We have no test on bands as narrow as its electrons', whose masses depend strongly on the functional, and whose real carriers often hop as small polarons, while in our tests the holes' masses of nine semiconductors were 13% off HSE06's."}}, "run_times": {"this_property": ["r²SCAN single point with band energies (10 atoms, 100 k-points, bands at 81 k-points): 6 s on 4 vCPUs (AMD EPYC).", "r²SCAN single point with band energies, 4 runs (10 atoms, 100 k-points): from 5 s to 6 s (both of those: bands at 320 k-points) on 16 vCPUs (AMD EPYC), summing to 23 s.", "BoltzTraP2, band interpolation and Boltzmann transport (10 atoms, 3 bands, 591 irreducible k-points): 10 s on 4 vCPUs (Intel Xeon).", "Together these used 7.2 vCPU-minutes."]}}